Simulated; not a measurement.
{"formula": "NiB", "space_group": "I4_1/amd", "property": "electric field gradients and quadrupole couplings", "method": {"name": "r²SCAN", "program": "our DFT code", "known_error": "In our tests on 74 crystals, 83 quadrupole couplings of various elements lay typically 10% from the measured ones, and within 25% four times in five, though small ones can be far off."}, "notes": ["The gradients are for atoms at rest. Vzz is the tensor's principal value of largest size. A coupling is the size of eQVzz/h, for the isotope's tabulated quadrupole moment Q (Stone, IAEA, INDC(NDS)-0833, 2021).", "The gradient at Ni is less sure than the known error says. In our repeats of gradients over 0.3 × 10²¹ V/m² that passed our other checks, our DFT code's and VASP's sizes differed by over a quarter at 17 of 48 sites of Ni and 12 of 44 of Ir, against 4% of all others."], "caution": "Some of these results are doubtful; see the notes after them.", "structure": {"origin_choice": 2, "cell": {"a": 2.938, "c": 14.663}, "sites": [["Ni", "8e", 0, 0.25, 0.0737], ["B", "8e", 0, 0.25, 0.2157]], "relaxed_in": "r²SCAN", "starting_structure": "a guess, made by putting other elements into another crystal's structure, and relaxing or resizing it with learned potentials"}, "values": {"sites": {"Ni": {"Vzz_1e21_V_per_m2": 2.75, "asymmetry": 0.41, "isotope": "61Ni", "quadrupole_coupling_size_MHz": 10.8, "highest_NQR_line_MHz": 5.54}, "B": {"Vzz_1e21_V_per_m2": 0.65, "asymmetry": 0.47, "Vzz_axis": "at right angles to c", "isotope": "11B", "quadrupole_coupling_size_MHz": 0.641, "highest_NQR_line_MHz": 0.332}}}, "ground_state": {"method": "r²SCAN", "program": "our DFT code", "energy_above_hull_meV_per_atom": 20, "magnetic_order": "none"}, "notes_on_the_results": {"notes": ["By Löwdin's projections, B's p orbital along the axis of Vzz holds 0.91 electrons, and the two across it 0.95 each on average. These counts move charge from anions to cations, so they compare only between sites with like neighbours, and to about 0.03 electron. In our tests an imbalance of under 0.2 electron followed the gradient poorly.", "At Ni, a coarser mesh of k-points may change the gradient by up to a quarter, or by 0.04 × 10²¹ V/m² where it is small.", "The remaining notes are on the crystal's structure and ground state.", "Another structure of this formula, a measured one (COD 9008947) in space group Cmcm, lies 18 meV per atom below the crystal."]}, "run_times": {"this_property": ["Our DFT code, r²SCAN single point with electric field gradients (8 atoms, 6,400 k-points): 11 s on 16 vCPUs (AMD EPYC).", "Our DFT code, r²SCAN single point with electric field gradients (8 atoms, 2,700 k-points): 10 s on 4 vCPUs (AMD EPYC).", "Our DFT code, r²SCAN single point (8 atoms, 1,600 k-points): 12 s on 4 vCPUs (AMD EPYC).", "Together these used 4.4 vCPU-minutes."]}}